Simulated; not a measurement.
{"formula": "Cs6Fe3Br14", "space_group": "P1", "property": "electric field gradients and quadrupole couplings", "method": {"name": "r²SCAN+U+rVV10 (U = 2.5 eV on Fe)", "program": "dft", "known_error": "In our tests on 74 crystals, none a known magnet or with a U, 83 quadrupole couplings lay typically 10% from the measured ones, but small ones can be far off, and in four salts with nearly degenerate d orbitals Fe's Mössbauer splittings were mostly 1.6 to 3 times too large."}, "notes": ["The gradients are for atoms at rest. Vzz is the tensor's principal value of largest size. A coupling is the size of eQVzz/h, for the isotope's tabulated quadrupole moment Q (Stone, IAEA, INDC(NDS)-0833, 2021). A site's number counts its element's sites in the structure's order.", "The gradients are those of the magnetic state, whose order, uneven filling of the orbitals or slight distortion can give a site a gradient or an asymmetry that the structure's symmetry forbids. Where it makes a site's atoms differ, the largest is given. An NQR line leaves out the hyperfine field of that order, which would split it.", "The remaining notes are on the crystal's structure and ground state.", "In our tests on five chlorides and bromides, the gap in r²SCAN with a U was up to 1.5 eV too narrow.", "r²SCAN+U+rVV10 can choose the wrong magnetic order, or give one to a crystal that really has none.", "With a U, an order of the d orbitals can distort a crystal far more than it really does."], "caution": "The crystal's structure or ground state is in some doubt; see the notes after the results.", "values": {"sites": {"Cs1": {"Vzz_1e21_V_per_m2": -5.58, "asymmetry": 0.72, "isotope": "133Cs", "quadrupole_coupling_size_MHz": 0.463, "highest_NQR_line_MHz": 0.094}, "Cs2": {"Vzz_1e21_V_per_m2": -5.64, "asymmetry": 0.78, "isotope": "133Cs", "quadrupole_coupling_size_MHz": 0.468, "highest_NQR_line_MHz": 0.094}, "Cs3": {"Vzz_1e21_V_per_m2": -8.42, "asymmetry": 0.16, "isotope": "133Cs", "quadrupole_coupling_size_MHz": 0.698, "highest_NQR_line_MHz": 0.149}, "Cs4": {"Vzz_1e21_V_per_m2": -8.48, "asymmetry": 0.17, "isotope": "133Cs", "quadrupole_coupling_size_MHz": 0.703, "highest_NQR_line_MHz": 0.15}, "Cs5": {"Vzz_1e21_V_per_m2": -8.35, "asymmetry": 0.13, "isotope": "133Cs", "quadrupole_coupling_size_MHz": 0.693, "highest_NQR_line_MHz": 0.148}, "Cs6": {"Vzz_1e21_V_per_m2": -5.57, "asymmetry": 0.67, "isotope": "133Cs", "quadrupole_coupling_size_MHz": 0.462, "highest_NQR_line_MHz": 0.094}, "Fe1": {"Vzz_1e21_V_per_m2": 19.5, "asymmetry": 0.0}, "Fe2": {"Vzz_1e21_V_per_m2": 1.15, "asymmetry": 0.12}, "Fe3": {"Vzz_1e21_V_per_m2": 0.61, "asymmetry": 0.27}, "Br1": {"Vzz_1e21_V_per_m2": 16.5, "asymmetry": 0.23, "Vzz_axis": "towards a neighbouring Fe", "isotope": "79Br", "quadrupole_coupling_size_MHz": 123, "highest_NQR_line_MHz": 62.2}, "Br2": {"Vzz_1e21_V_per_m2": 16.8, "asymmetry": 0.12, "Vzz_axis": "towards a neighbouring Fe", "isotope": "79Br", "quadrupole_coupling_size_MHz": 125, "highest_NQR_line_MHz": 62.8}, "Br3": {"Vzz_1e21_V_per_m2": 16.7, "asymmetry": 0.26, "Vzz_axis": "towards a neighbouring Fe", "isotope": "79Br", "quadrupole_coupling_size_MHz": 124, "highest_NQR_line_MHz": 62.9}, "Br4": {"Vzz_1e21_V_per_m2": 21.8, "asymmetry": 0.01, "Vzz_axis": "along a (towards a neighbouring Fe)", "isotope": "79Br", "quadrupole_coupling_size_MHz": 163, "highest_NQR_line_MHz": 81.4}, "Br5": {"Vzz_1e21_V_per_m2": 25.1, "asymmetry": 0.07, "Vzz_axis": "towards a neighbouring Fe", "isotope": "79Br", "quadrupole_coupling_size_MHz": 187, "highest_NQR_line_MHz": 93.7}, "Br6": {"Vzz_1e21_V_per_m2": 25.3, "asymmetry": 0.08, "Vzz_axis": "towards a neighbouring Fe", "isotope": "79Br", "quadrupole_coupling_size_MHz": 189, "highest_NQR_line_MHz": 94.4}, "Br7": {"Vzz_1e21_V_per_m2": 25.2, "asymmetry": 0.08, "Vzz_axis": "towards a neighbouring Fe", "isotope": "79Br", "quadrupole_coupling_size_MHz": 188, "highest_NQR_line_MHz": 94.3}, "Br8": {"Vzz_1e21_V_per_m2": 15.4, "asymmetry": 0.11, "Vzz_axis": "along a (towards a neighbouring Fe)", "isotope": "79Br", "quadrupole_coupling_size_MHz": 115, "highest_NQR_line_MHz": 57.6}, "Br9": {"Vzz_1e21_V_per_m2": 21.3, "asymmetry": 0.03, "Vzz_axis": "towards a neighbouring Fe", "isotope": "79Br", "quadrupole_coupling_size_MHz": 159, "highest_NQR_line_MHz": 79.5}, "Br10": {"Vzz_1e21_V_per_m2": 21.4, "asymmetry": 0.02, "Vzz_axis": "towards a neighbouring Fe", "isotope": "79Br", "quadrupole_coupling_size_MHz": 160, "highest_NQR_line_MHz": 79.9}, "Br11": {"Vzz_1e21_V_per_m2": 21.3, "asymmetry": 0.03, "Vzz_axis": "towards a neighbouring Fe", "isotope": "79Br", "quadrupole_coupling_size_MHz": 159, "highest_NQR_line_MHz": 79.6}, "Br12": {"Vzz_1e21_V_per_m2": 25.3, "asymmetry": 0.1, "Vzz_axis": "towards a neighbouring Fe", "isotope": "79Br", "quadrupole_coupling_size_MHz": 189, "highest_NQR_line_MHz": 94.7}, "Br13": {"Vzz_1e21_V_per_m2": 25.3, "asymmetry": 0.09, "Vzz_axis": "towards a neighbouring Fe", "isotope": "79Br", "quadrupole_coupling_size_MHz": 189, "highest_NQR_line_MHz": 94.5}, "Br14": {"Vzz_1e21_V_per_m2": 25.6, "asymmetry": 0.1, "Vzz_axis": "towards a neighbouring Fe", "isotope": "79Br", "quadrupole_coupling_size_MHz": 191, "highest_NQR_line_MHz": 95.9}}}, "structure": {"cell": {"a": 6.475, "b": 12.596, "c": 12.653, "alpha": 60.22, "beta": 89.46, "gamma": 89.6}, "sites": [["Cs", "1a", 0, 0, 0], ["Cs", "1a", 0.0015, 0.4873, 0.4099], ["Cs", "1a", 0.4468, 0.2242, 0.1362], ["Cs", "1a", 0.4508, 0.7279, 0.5372], ["Cs", "1a", 0.4705, 0.1254, 0.6299], ["Cs", "1a", 0.9975, 0.5941, 0.8937], ["Fe", "1a", 0.017, 0.0247, 0.434], ["Fe", "1a", 0.5361, 0.6916, 0.1035], ["Fe", "1a", 0.7233, 0.3595, 0.7686], ["Br", "1a", 0.1206, 0.895, 0.6494], ["Br", "1a", 0.1236, 0.9446, 0.2987], ["Br", "1a", 0.1263, 0.2376, 0.363], ["Br", "1a", 0.1711, 0.6907, 0.1029], ["Br", "1a", 0.4977, 0.4841, 0.8395], ["Br", "1a", 0.5012, 0.1648, 0.8912], ["Br", "1a", 0.5024, 0.4292, 0.5749], ["Br", "1a", 0.6386, 0.0249, 0.4282], ["Br", "1a", 0.6459, 0.7644, 0.2326], ["Br", "1a", 0.6485, 0.8228, 0.9022], ["Br", "1a", 0.6528, 0.4901, 0.1744], ["Br", "1a", 0.9423, 0.2916, 0.962], ["Br", "1a", 0.9439, 0.554, 0.6439], ["Br", "1a", 0.9516, 0.2358, 0.7004]], "relaxed_in": "r²SCAN+U+rVV10 (U = 2.5 eV on Fe)", "starting_structure": "a calculated one from the Alexandria database"}, "ground_state": {"method": "r²SCAN+U+rVV10", "program": "dft", "energy_above_hull_meV_per_atom": 52, "magnetic_order": "ferrimagnetic", "kind_of_order_is_decided_in_this_method": false}, "notes_on_the_results": {"notes": ["By Löwdin's projections, Br12's p orbital along the axis of Vzz holds 1.72 electrons, and the two across it 1.86 each on average; Br13's p orbital along the axis of Vzz holds 1.72 electrons, and the two across it 1.86 each on average; Br14's p orbital along the axis of Vzz holds 1.71 electrons, and the two across it 1.86 each on average. These counts move charge from anions to cations, so they compare only between sites with like neighbours, and to about 0.03 electron. In our tests an imbalance of under 0.2 electron followed the gradient poorly.", "The remaining notes are on the crystal's structure and ground state.", "The crystal's relaxation began in space group P3 with 23 atoms in the primitive cell, and didn't keep that symmetry.", "The magnetic order is undecided, since the lowest states are too close to rank with confidence.", "The electrons with a U may settle in several states, and this is the lowest that a search found in this cell."]}, "run_times": {"this_property": ["r²SCAN+U+rVV10 single point with electric field gradients (23 atoms, 64 k-points, spin-polarised): 6.0 min on 16 vCPUs (Intel Xeon).", "r²SCAN+U+rVV10 single point (23 atoms, 64 k-points, spin-polarised): 9.4 min on 16 vCPUs (Intel Xeon).", "Together these used 4.1 vCPU-hours."]}}